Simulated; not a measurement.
{"molecule": "Zr(CH2Ph)Cl3", "what": "How (benzyl)trichlorozirconium ionises, takes up an electron and breaks into ions, in the gas", "formula": "C7H7Cl3Zr", "ligands": {"CH2Ph": "benzyl"}, "about": "Each species is calculated as one molecule in vacuum, in its lowest form found. Molecules are chosen to fill series, and some have never been made.", "note": "Zr(CH2Ph)Cl3 has 1 further Zr–C contact at a bonding distance (2.49 Å).", "series": ["The ions of M(CH2Ph)Cl3, in the gas", "The ions of ZrCl3X, in the gas", "Ions by the loss of CH2Ph from M(CH2Ph)Cl3, in the gas", "Ions by the loss of X from ZrCl3X, in the gas", "Ions by the loss of Cl from M(CH2Ph)Cl3, in the gas", "Ions by the loss of Cl from ZrCl3X, in the gas"], "method": {"program": "PySCF 2.15.1, with density fitting. Our own code converges most of its orbitals, by direct minimisation, moves the atoms, and does some of its sums in a faster order.", "structures": "Relaxed in ωB97X-D3(BJ) and def2-TZVP (def2-SVP on C and H past 12 atoms), with core potentials beyond Kr, and with diffuse s and p functions for an anion. Differences of its forces gave the harmonic vibrations. Hirshfeld's charges and spins rest on spherical, spin-restricted Hartree–Fock atoms in their ground configurations, with fractional fillings.", "search": "A neutral's shapes, conformers and spins were searched with the learned potential OrbMol-v2, and then with DFT. Each ion was relaxed in its likely spins, first in def2-SVP, from the neutral's structure, from forms that the potential proposed and, with up to 8 atoms, from stretched and bent ones. It's the lowest form that any start reached, even if its bonds changed. Other isomers weren't searched for, and may lie lower. For Zr(CH2Ph)Cl3⁻, a low form with other bonds that the search had passed over was then tried in ωB97M-V. Whatever its spin, such a further form is given only if, with the shared terms, it's over 0.05 eV below the first in ωB97M-V, and below it in another functional too.", "energies": "Differences of single points on those structures, with all electrons and scalar relativity (X2C), in x2c-TZVPPall with diffuse s, p and d functions (on H, x2c-TZVPall with a diffuse s). Each electronic state is the lowest found in ωB97X-D3(BJ), and the other methods start from it. Open shells are unrestricted, and so is a singlet where that was found to lower it. The main method is ωB97M-V, whose VV10 term is added after convergence, and B2GP-PLYP is a double hybrid. Each species has the spin that is lowest in ωB97M-V, unless all three other functionals put another lower. PBE0, and r²SCAN more so, tend to spread a hole or an extra electron too widely, which makes such ions too stable. An anion counts only if it holds its electron, in ωB97M-V and at its own structure, since the energy of one that doesn't depends on the basis.", "shared_terms": "Every method's value includes the same spin–orbit shift, from two-component X2C with Boettger's screening, in a split-valence basis, with 30% exact and 70% non-collinear Slater exchange, whose spin part is scaled where a transition metal's spin would otherwise change. In tests that scaling itself lowered a state by up to 0.14 eV (2% of an ionisation energy), and which states had it isn't recorded. The shift can also miss much of a degenerate level's lowering, which matters most in small radicals of heavy metals. Adiabatic values and thresholds are for 0 K, with the same unscaled zero-point energies. Vertical ones have none. An affinity is positive where the anion lies below the neutral.", "neutrals_whose_search_was_refined_in_PBE0-D3(BJ)_in_dft": ["Zr(CH2Ph)Cl3", "ZrCl3", "CH2Ph"]}, "checks_against_measurements": ["On 24 measured vertical ionisation energies of transition metals' compounds (d⁰ and d¹⁰ halides and oxides, metallocenes and two carbonyls), ωB97M-V is off by a mean of 0.22 eV (2.3%), which passes the limit of 5% that was set beforehand, as do its trends. It had no case like this one, so this counts as unchecked.", "On 23 measured adiabatic ionisation energies of transition metals' compounds (small oxides, carbonyls, Cp compounds and three monofluorides), ωB97M-V is off by a mean of 0.22 eV (2.9%), which passes the limit of 5% that was set beforehand, as do its trends. It had no case like this one, so this counts as unchecked.", "On 36 measured adiabatic electron affinities of transition metals' compounds (mostly oxides and carbonyls, with only two halides), ωB97M-V is off by a mean of 0.20 eV (9.8%), which passes the limit of 12% that was set beforehand, as do its trends. It had no case like this one, so this counts as unchecked.", "On 14 measured vertical detachment energies (two thirds of them of metal halides' closed-shell anions), ωB97M-V is off by a mean of 0.13 eV (2.7%), but that is too few to judge. It gave no value for 1 more. Its mean signed error is -2.0%, and its largest is 0.22 eV. Its differences between related molecules are 17% off, and 5 of the 5 that are clearly not zero have the right sign. The other methods' mean errors are PBE0-D3(BJ) 11.1% on 14, r²SCAN-D4 15.0% on 14, B2GP-PLYP-D3(BJ) 5.4% on 14, CCSD(T) 1.2% on 14.", "On 16 measured thresholds of dissociative ionisation (of halomethanes, three hydrides and three carbonyls), ωB97M-V is off by a mean of 0.25 eV (2.1%), which passes the limit of 3% that was set beforehand, as do its trends. It had no case like this one, so this counts as unchecked.", "Vertical affinities and the other thresholds have no check of their own."], "check_of_the_search": "120 of these molecules, of up to 25 atoms, were drawn at random and calculated again from other starts, with twice the search. Of 63 main-group ones, 59 kept their ionisation energies and adiabatic affinity within 0.05 eV (about 0.5% of an ionisation energy), and in 1 a value changed by over 0.2 eV or only one search found the ion. Of 57 with a transition metal, 54 kept their ionisation energies and adiabatic affinity within 0.05 eV (about 0.5% of an ionisation energy), and in none a value changed by over 0.2 eV or only one search found the ion.", "check_in_a_second_code": "Psi4 1.11 repeated ωB97M-V's single points for 56 small molecules drawn at random, from its own first guess and with no search for the electronic state. Of 99 adiabatic ionisation energies and affinities, 88 agree within 0.02 eV (about 0.2% of an ionisation energy, or 1% of an affinity), and 9 differ by over 0.1 eV. In 8 of those Psi4's total energies are the higher, as they would be if it stopped in a higher state. The median difference is 0.3 meV. ", "doubts": ["Some of these results are doubtful; see the notes after them."], "ionisation": {"vertical_ionisation_energy": {"eV": {"ωB97M-V": 8.57, "PBE0-D3(BJ)": 8.42, "r²SCAN-D4": 8.31, "B2GP-PLYP-D3(BJ)": 8.56}, "agreement": "They agree on its sign, and span 0.26 eV (3% of ωB97M-V's).", "of_which_eV": {"spin–orbit": 0.0}}, "adiabatic_ionisation_energy": {"the_ion_is": "rearranged", "eV": {"ωB97M-V": 7.56, "PBE0-D3(BJ)": 7.51, "r²SCAN-D4": 7.44, "B2GP-PLYP-D3(BJ)": 7.61}, "agreement": "They agree on its sign, and span 0.17 eV (2% of ωB97M-V's).", "of_which_eV": {"zero-point": 0.0, "spin–orbit": 0.0}}, "the_ion's_relaxation_from_the_neutral's_structure_in_ωB97M-V_eV": -1.0, "the_orbital_that_is_emptied_in_ωB97M-V": {"percent_on": {"C 2p": 73, "Zr 4d": 15, "Cl 3p": 7}, "rms_radius_Å": 2.2, "without_that_electron_it_is_a": "doublet"}, "notes": ["Zr(CH2Ph)Cl3⁺ has 1 stretched or broken Zr–C bond (3.61 Å) and 3 new Zr–C contacts at a bonding distance (2.66, 2.67 Å).", "A spectrum is unlikely to show the adiabatic value, since that form is so unlike the neutral, and a barrier may lie between them."]}, "attachment": {"vertical_electron_affinity": {"eV": {"ωB97M-V": 0.77, "PBE0-D3(BJ)": 0.87, "r²SCAN-D4": 0.88, "B2GP-PLYP-D3(BJ)": 0.61}, "agreement": "They agree on its sign, and span 0.27 eV (35% of ωB97M-V's).", "of_which_eV": {"spin–orbit": 0.0}}, "adiabatic_electron_affinity": {"the_ion_is": "rearranged", "eV": {"ωB97M-V": 1.35, "PBE0-D3(BJ)": 1.38, "r²SCAN-D4": 1.39, "B2GP-PLYP-D3(BJ)": 1.24}, "agreement": "They agree on its sign, and span 0.15 eV (11% of ωB97M-V's).", "of_which_eV": {"zero-point": 0.08, "spin–orbit": 0.0}}, "anion's_vertical_detachment_energy": {"the_ion_is": "rearranged", "eV": {"ωB97M-V": 1.77, "PBE0-D3(BJ)": 1.8, "r²SCAN-D4": 1.77, "B2GP-PLYP-D3(BJ)": 1.66}, "agreement": "They agree on its sign, and span 0.14 eV (8% of ωB97M-V's).", "of_which_eV": {"spin–orbit": 0.0}}, "the_ion's_relaxation_from_the_neutral's_structure_in_ωB97M-V_eV": -0.5, "the_extra_electron's_orbital_in_the_relaxed_anion_in_ωB97M-V": {"percent_on": {"Zr 4d": 49, "C 2p": 30, "Cl 3p": 9, "beyond the free atoms' filled and partly filled shells": 8}, "rms_radius_Å": 2.2, "without_that_electron_it_is_a": "singlet"}, "notes": ["Zr(CH2Ph)Cl3⁻ has 1 new Zr–C contact at a bonding distance (2.46 Å).", "A spectrum is unlikely to show the adiabatic value, since that form is so unlike the neutral, and a barrier may lie between them.", "In ωB97M-V a doublet form of Zr(CH2Ph)Cl3⁻ with the neutral's bonds lies 0.06 eV higher at 0 K, and gives an affinity of 1.29 eV."]}, "breaking": {"a_threshold_is": "The least energy that an electron has to bring, for two parts at rest in their lowest forms. An ion can appear later than that, since no barrier or rate of breaking is calculated, and attachment happens only at the molecule's resonances, which aren't calculated either. A negative threshold means that the step gives out energy. To break a bond into neutrals or an ion pair, an electron usually has to excite the molecule first, which can take several eV more than the energy given. Only the breaks that are listed were calculated, and another, such as one within a ligand or the loss of H2 or HX, may need less.", "breaks": [{"parts": [{"species": "ZrCl3", "name": "zirconium trichloride", "spins": {"ZrCl3": "doublet", "ZrCl3⁺": "singlet", "ZrCl3⁻": "singlet"}, "in_ωB97M-V_eV": {"adiabatic ionisation energy": 7.89, "adiabatic electron affinity": 1.42}}, {"species": "CH2Ph", "name": "benzyl radical", "spins": {"CH2Ph": "doublet", "CH2Ph⁺": "singlet", "CH2Ph⁻": "singlet"}, "in_ωB97M-V_eV": {"adiabatic ionisation energy": 7.17, "adiabatic electron affinity": 0.87}}], "thresholds": [{"bond dissociation energy at 0 K": "Zr(CH2Ph)Cl3 → ZrCl3 + CH2Ph", "eV": {"ωB97M-V": 2.71, "PBE0-D3(BJ)": 2.64, "r²SCAN-D4": 2.53, "B2GP-PLYP-D3(BJ)": 3.0}, "agreement": "They agree on its sign, and span 0.47 eV (17% of ωB97M-V's).", "of_which_eV": {"zero-point": -0.1, "spin–orbit": 0.0}}, {"dissociative ionisation": "e⁻ + Zr(CH2Ph)Cl3 → ZrCl3⁺ + CH2Ph + 2 e⁻", "eV": {"ωB97M-V": 10.59, "PBE0-D3(BJ)": 10.45, "r²SCAN-D4": 10.31, "B2GP-PLYP-D3(BJ)": 10.83}, "agreement": "They agree on its sign, and span 0.52 eV (5% of ωB97M-V's).", "of_which_eV": {"zero-point": -0.08, "spin–orbit": 0.0}, "dissociation_energy_of_Zr(CH2Ph)Cl3⁺_into_these_in_ωB97M-V_eV": 3.03}, {"dissociative ionisation": "e⁻ + Zr(CH2Ph)Cl3 → ZrCl3 + CH2Ph⁺ + 2 e⁻", "eV": {"ωB97M-V": 9.87, "PBE0-D3(BJ)": 9.91, "r²SCAN-D4": 9.88, "B2GP-PLYP-D3(BJ)": 10.0}, "agreement": "They agree on its sign, and span 0.13 eV (1% of ωB97M-V's).", "of_which_eV": {"zero-point": -0.02, "spin–orbit": 0.0}, "dissociation_energy_of_Zr(CH2Ph)Cl3⁺_into_these_in_ωB97M-V_eV": 2.31}, {"dissociative attachment": "e⁻ + Zr(CH2Ph)Cl3 → ZrCl3⁻ + CH2Ph", "eV": {"ωB97M-V": 1.29, "PBE0-D3(BJ)": 1.35, "r²SCAN-D4": 1.25, "B2GP-PLYP-D3(BJ)": 1.7}, "agreement": "They agree on its sign, and span 0.45 eV (35% of ωB97M-V's).", "of_which_eV": {"zero-point": -0.12, "spin–orbit": 0.0}, "dissociation_energy_of_Zr(CH2Ph)Cl3⁻_into_these_in_ωB97M-V_eV": 2.63}, {"dissociative attachment": "e⁻ + Zr(CH2Ph)Cl3 → ZrCl3 + CH2Ph⁻", "eV": {"ωB97M-V": 1.84, "PBE0-D3(BJ)": 1.82, "r²SCAN-D4": 1.75, "B2GP-PLYP-D3(BJ)": 2.03}, "agreement": "They agree on its sign, and span 0.28 eV (15% of ωB97M-V's).", "of_which_eV": {"zero-point": -0.16, "spin–orbit": 0.0}, "dissociation_energy_of_Zr(CH2Ph)Cl3⁻_into_these_in_ωB97M-V_eV": 3.18}, {"ion pair": "e⁻ + Zr(CH2Ph)Cl3 → ZrCl3⁻ + CH2Ph⁺ + e⁻", "eV": {"ωB97M-V": 8.45, "PBE0-D3(BJ)": 8.62, "r²SCAN-D4": 8.6, "B2GP-PLYP-D3(BJ)": 8.7}, "agreement": "They agree on its sign, and span 0.25 eV (3% of ωB97M-V's).", "of_which_eV": {"zero-point": -0.05, "spin–orbit": 0.0}}]}, {"parts": [{"species": "Zr(CH2Ph)Cl2", "name": "(benzyl)dichlorozirconium", "spins": {"Zr(CH2Ph)Cl2": "doublet", "Zr(CH2Ph)Cl2⁺": "singlet", "Zr(CH2Ph)Cl2⁻": "singlet"}, "in_ωB97M-V_eV": {"adiabatic ionisation energy, to Zr(CH2Ph)Cl2⁺ (rearranged)": 5.86, "adiabatic electron affinity, to Zr(CH2Ph)Cl2⁻ (rearranged)": 1.82}, "notes": ["Zr(CH2Ph)Cl2 has 2 further Zr–C contacts at a bonding distance (2.38, 2.47 Å).", "Zr(CH2Ph)Cl2⁺ has 4 new Zr–C contacts at a bonding distance (2.52, 2.55, 2.63 Å).", "Zr(CH2Ph)Cl2⁻ has 4 new Zr–C contacts at a bonding distance (2.30, 2.37, 2.47, 2.54 Å).", "In the search's def2-SVP, the lowest form with the neutral's bonds is a singlet 0.7 eV higher, which may not be a minimum."]}, {"species": "Cl", "name": "chlorine atom", "spins": {"Cl": "doublet", "Cl⁺": "triplet", "Cl⁻": "singlet"}, "in_ωB97M-V_eV": {"adiabatic ionisation energy": 12.99, "adiabatic electron affinity": 3.59}}], "thresholds": [{"bond dissociation energy at 0 K": "Zr(CH2Ph)Cl3 → Zr(CH2Ph)Cl2 + Cl", "eV": {"ωB97M-V": 4.77, "PBE0-D3(BJ)": 4.69, "r²SCAN-D4": 4.75, "B2GP-PLYP-D3(BJ)": 4.84}, "agreement": "They agree on its sign, and span 0.15 eV (3% of ωB97M-V's).", "of_which_eV": {"zero-point": -0.06, "spin–orbit": -0.04}}, {"dissociative ionisation": "e⁻ + Zr(CH2Ph)Cl3 → Zr(CH2Ph)Cl2⁺ (rearranged) + Cl + 2 e⁻", "eV": {"ωB97M-V": 10.63, "PBE0-D3(BJ)": 10.63, "r²SCAN-D4": 10.74, "B2GP-PLYP-D3(BJ)": 10.61}, "agreement": "They agree on its sign, and span 0.13 eV (1% of ωB97M-V's).", "of_which_eV": {"zero-point": 0.0, "spin–orbit": -0.04}, "dissociation_energy_of_Zr(CH2Ph)Cl3⁺_into_these_in_ωB97M-V_eV": 3.07}, {"dissociative ionisation": "e⁻ + Zr(CH2Ph)Cl3 → Zr(CH2Ph)Cl2 + Cl⁺ + 2 e⁻", "eV": {"ωB97M-V": 17.75, "PBE0-D3(BJ)": 17.66, "r²SCAN-D4": 17.78, "B2GP-PLYP-D3(BJ)": 17.73}, "agreement": "They agree on its sign, and span 0.12 eV (1% of ωB97M-V's).", "of_which_eV": {"zero-point": -0.06, "spin–orbit": -0.01}, "dissociation_energy_of_Zr(CH2Ph)Cl3⁺_into_these_in_ωB97M-V_eV": 10.19}, {"dissociative attachment": "e⁻ + Zr(CH2Ph)Cl3 → Zr(CH2Ph)Cl2⁻ (rearranged) + Cl", "eV": {"ωB97M-V": 2.95, "PBE0-D3(BJ)": 2.94, "r²SCAN-D4": 3.05, "B2GP-PLYP-D3(BJ)": 2.88}, "agreement": "They agree on its sign, and span 0.17 eV (6% of ωB97M-V's).", "of_which_eV": {"zero-point": -0.11, "spin–orbit": -0.04}, "dissociation_energy_of_Zr(CH2Ph)Cl3⁻_into_these_in_ωB97M-V_eV": 4.3}, {"dissociative attachment": "e⁻ + Zr(CH2Ph)Cl3 → Zr(CH2Ph)Cl2 + Cl⁻", "eV": {"ωB97M-V": 1.18, "PBE0-D3(BJ)": 1.17, "r²SCAN-D4": 1.18, "B2GP-PLYP-D3(BJ)": 1.33}, "agreement": "They agree on its sign, and span 0.16 eV (14% of ωB97M-V's).", "of_which_eV": {"zero-point": -0.06, "spin–orbit": 0.0}, "dissociation_energy_of_Zr(CH2Ph)Cl3⁻_into_these_in_ωB97M-V_eV": 2.53}, {"ion pair": "e⁻ + Zr(CH2Ph)Cl3 → Zr(CH2Ph)Cl2⁺ (rearranged) + Cl⁻ + e⁻", "eV": {"ωB97M-V": 7.05, "PBE0-D3(BJ)": 7.11, "r²SCAN-D4": 7.17, "B2GP-PLYP-D3(BJ)": 7.1}, "agreement": "They agree on its sign, and span 0.12 eV (2% of ωB97M-V's).", "of_which_eV": {"zero-point": 0.0, "spin–orbit": 0.0}}]}], "notes": ["In ωB97M-V the lowest dissociative ionisation here is e⁻ + Zr(CH2Ph)Cl3 → ZrCl3 + CH2Ph⁺ + 2 e⁻, at 9.87 eV. It's the lowest in the other methods too.", "In ωB97M-V the lowest dissociative attachment here is e⁻ + Zr(CH2Ph)Cl3 → Zr(CH2Ph)Cl2 + Cl⁻, at 1.18 eV. It's the lowest in the other methods too."]}, "structures": [{"species": "Zr(CH2Ph)Cl3", "spin": "singlet", "in_ωB97X-D3(BJ)": {"parts": [{"part": "Zr", "count": 1, "Hirshfeld_charge_e": 0.57}, {"part": "CH2Ph", "count": 1, "distances_Å": {"Zr–C": 2.23}, "Hirshfeld_charge_e": 0.04}, {"part": "Cl", "count": 2, "distances_Å": {"Zr–Cl": 2.328}, "Hirshfeld_charge_e": -0.19}, {"part": "Cl", "count": 1, "distances_Å": {"Zr–Cl": 2.366}, "Hirshfeld_charge_e": -0.24}], "angles_degrees": {"C–Zr–Cl": [101, 129], "Cl–Zr–Cl": [106, 107, 112]}, "zero_point_energy_eV": 3.336, "atoms_Å": "Zr 0.000 0.000 0.000; C -1.119 -1.628 2.269; C -2.229 -1.153 2.967; C -3.454 -0.985 2.319; C -3.566 -1.302 0.963; C -2.463 -1.775 0.255; C -1.215 -1.977 0.898; C 0.000 -2.227 0.108; H -0.161 -1.754 2.785; H -2.131 -0.895 4.025; H -4.317 -0.599 2.866; H -4.519 -1.163 0.446; H -2.557 -2.017 -0.809; H 0.847 -2.643 0.669; H -0.161 -2.729 -0.855; Cl 2.054 0.511 0.970; Cl 0.016 0.341 -2.304; Cl -1.568 1.537 0.883"}}, {"species": "Zr(CH2Ph)Cl3⁺", "spin": "doublet", "⟨S²⟩_in_ωB97M-V": 0.78, "starts_relaxed": {"by the learned potential": 20, "by DFT": 2}, "in_ωB97X-D3(BJ)": {"parts": [{"part": "Zr", "count": 1, "Hirshfeld_charge_e": 0.58, "Hirshfeld_spin": 0.03}, {"part": "CH2Ph", "count": 1, "distances_Å": {"Zr–C": 3.612}, "Hirshfeld_charge_e": 0.77, "Hirshfeld_spin": 0.93}, {"part": "Cl", "count": 3, "distances_Å": {"Zr–Cl": 2.3}, "Hirshfeld_charge_e": -0.12, "Hirshfeld_spin": 0.01}], "angles_degrees": {"C–Zr–Cl": [77, 87, 164], "Cl–Zr–Cl": [106]}, "zero_point_energy_eV": 3.332, "atoms_Å": "Zr 0.000 0.000 0.000; C 0.251 -2.191 1.497; C -0.778 -1.456 2.087; C -1.960 -1.170 1.368; C -2.099 -1.649 0.051; C -1.075 -2.389 -0.548; C 0.135 -2.689 0.155; C 1.204 -3.372 -0.472; H 1.173 -2.375 2.053; H -0.653 -1.066 3.101; H -2.749 -0.568 1.824; H -2.999 -1.411 -0.523; H -1.186 -2.725 -1.582; H 2.137 -3.559 0.065; H 1.112 -3.723 -1.503; Cl 2.232 0.157 0.534; Cl -0.115 0.160 -2.290; Cl -0.971 1.904 0.833"}}, {"species": "Zr(CH2Ph)Cl3⁻", "spin": "doublet", "⟨S²⟩_in_ωB97M-V": 0.76, "starts_relaxed": {"by the learned potential": 24, "by DFT": 3}, "in_ωB97X-D3(BJ)": {"parts": [{"part": "Zr", "count": 1, "Hirshfeld_charge_e": 0.44, "Hirshfeld_spin": 0.53}, {"part": "CH2Ph", "count": 1, "distances_Å": {"Zr–C": 2.292}, "Hirshfeld_charge_e": -0.47, "Hirshfeld_spin": 0.38}, {"part": "Cl", "count": 1, "distances_Å": {"Zr–Cl": 2.453}, "Hirshfeld_charge_e": -0.34, "Hirshfeld_spin": 0.03}, {"part": "Cl", "count": 1, "distances_Å": {"Zr–Cl": 2.442}, "Hirshfeld_charge_e": -0.34, "Hirshfeld_spin": 0.03}, {"part": "Cl", "count": 1, "distances_Å": {"Zr–Cl": 2.422}, "Hirshfeld_charge_e": -0.3, "Hirshfeld_spin": 0.04}], "angles_degrees": {"C–Zr–Cl": [91, 115, 129], "Cl–Zr–Cl": [99, 105, 110]}, "zero_point_energy_eV": 3.258, "atoms_Å": "Zr 0.000 0.000 0.000; C -0.213 -1.985 1.438; C -1.221 -1.928 2.449; C -2.539 -2.180 2.148; C -2.908 -2.538 0.817; C -1.958 -2.590 -0.179; C -0.583 -2.312 0.087; C 0.439 -2.055 -0.915; H 0.841 -2.021 1.737; H -0.926 -1.668 3.470; H -3.306 -2.106 2.925; H -3.957 -2.738 0.579; H -2.250 -2.820 -1.209; H 1.457 -2.403 -0.681; H 0.160 -2.211 -1.966; Cl 0.931 1.027 2.023; Cl 1.433 1.073 -1.661; Cl -2.219 0.867 -0.439"}}], "notes_on_the_results": {"doubts": ["The methods disagree on the spin of ZrCl3⁻: the triplet is lower in PBE0-D3(BJ), by up to 0.02 eV. The relaxed ZrCl3⁻ is taken as the singlet in every method.", "In the reference determinant of B2GP-PLYP-D3(BJ), ZrCl3⁻ is a mixture of spins (⟨S²⟩ is 0.62, against 0.00 for a pure singlet), which makes B2GP-PLYP-D3(BJ) less sure.", "In the reference determinant of B2GP-PLYP-D3(BJ), CH2Ph is a mixture of spins (⟨S²⟩ is 0.95, against 0.75 for a pure doublet), which makes B2GP-PLYP-D3(BJ) less sure.", "In B2GP-PLYP-D3(BJ), Zr(CH2Ph)Cl3⁻ at the neutral's structure slid away from the electronic state that it started in."]}, "run_times": ["ωB97X-D3(BJ) relaxations of a neutral species, with its vibrations, and its single points in four functionals and with spin–orbit coupling, and its ions at that structure, its Hartree–Fock orbitals and its dipole in small fields, in PySCF, 2 runs (17 to 18 atoms): 1,210 to 1,539 s each on 16 vCPUs (AMD EPYC, Intel Xeon).", "search over the ions' shapes, conformers and spins, with the learned potential OrbMol-v2, 4 runs (4 to 18 atoms): 20 to 163 s each on 4 vCPUs (AMD EPYC).", "ωB97X-D3(BJ) relaxations of a cation, with its vibrations, and its single points in four functionals and with spin–orbit coupling, in PySCF, 2 runs (17 to 18 atoms): 781 to 1,324 s each on 16 vCPUs (AMD EPYC).", "ωB97X-D3(BJ) relaxations of an anion, with its vibrations, and its single points in four functionals and with spin–orbit coupling, in PySCF, 2 runs (17 to 18 atoms): 2,026 to 2,489 s each on 16 vCPUs (AMD EPYC).", "ωB97X-D3(BJ) relaxations of an anion, with its vibrations, and its single points in four functionals and with spin–orbit coupling, in PySCF, 2 runs (14 to 18 atoms): 333 to 1,331 s each on 8 vCPUs (AMD EPYC).", "ωB97X-D3(BJ) relaxations of a neutral species, with its vibrations, and its single points in four functionals and with spin–orbit coupling, and its ions at that structure, its Hartree–Fock orbitals and its dipole in small fields, in PySCF, 2 runs (1 to 4 atoms): 20 to 479 s each on 4 vCPUs (AMD EPYC).", "ωB97X-D3(BJ) relaxations of a cation, with its vibrations, and its single points in four functionals and with spin–orbit coupling, in PySCF, 2 runs (1 to 4 atoms): 14 to 255 s each on 4 vCPUs (AMD EPYC).", "ωB97X-D3(BJ) relaxations of an anion, with its vibrations, and its single points in four functionals and with spin–orbit coupling, in PySCF, 2 runs (1 to 4 atoms): 13 to 1,141 s each on 4 vCPUs (AMD EPYC).", "ωB97X-D3(BJ) relaxations of a neutral species, with its vibrations, and its single points in four functionals and with spin–orbit coupling, and its ions at that structure, its Hartree–Fock orbitals and its dipole in small fields, in PySCF (14 atoms): 493 s on 8 vCPUs (AMD EPYC).", "ωB97X-D3(BJ) relaxations of a cation, with its vibrations, and its single points in four functionals and with spin–orbit coupling, in PySCF (14 atoms): 276 s on 8 vCPUs (AMD EPYC).", "search over shapes, conformers and spins, with the learned potential OrbMol-v2 (17 atoms): 71 s on 4 vCPUs (AMD EPYC)."]}